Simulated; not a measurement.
{"material": "amorphous Si₅₈Sc₁₉Y₁₇Ti₆ oxide", "family": "silicate, aluminate and oxynitride glasses", "design": {"Al": 0, "Mg": 0, "Sr": 0, "La": 0, "Y": 17, "Sc": 19, "Ta": 0, "Ti": 6, "nitrogen": 0}, "nominal_atomic_percent": {"Si": 20.57, "Sc": 6.74, "Y": 6.03, "Ti": 2.13, "O": 64.54}, "method": "A learned potential (a NEP fitted to r²SCAN) cooled 16 melts of about 399 atoms from 3828 K at 7 K/ps in LAMMPS. Anions were kept from pairing in the melts, and any percentage of N in the name is of the anions. The densities and neighbours are the potential's, at 300 K, over the 16 that stayed amorphous. The mean coordination counts the anions around a cation, which lie within 2.75 Å of Sc, 2.1 Å of Si, 2.55 Å of Ti and 3 Å of Y. The neighbours are counted in the same way. The rest are means over small cells, which the potential quenched faster. r²SCAN in the DFT code relaxed the atoms without spin, in a cell whose volume the potential had set, and HSE06 was run on the result. A gap lies between a cell's highest filled and lowest empty levels at Γ, so tail and defect states count. The formation energy is from the elements' crystals and O₂ and N₂ molecules, with no correction. The quench is many orders of magnitude faster than any real melt's, and the glass has no hydrogen or pores, so a deposited film may be denser or lighter. This composition may crystallise or unmix when it is really melted.", "check_against_measurements": {"summary": "This method's density was compared with 56 measurements on bulk silicate, aluminate and oxynitride glasses, of which 23 were new after the potential's last refit. It was 4% low on average and 11% low at worst, in the only glass with Ta, and a change between two glasses was off by 3.7% (root mean square). Only one glass had Ti, and every one with nitrogen also had Mg, Sr, Sc, Y or La. The number density is the same quantity over the known mean mass, so it has the same errors. No deposited film was compared, and nor was any gap, formation energy or coordination number.", "properties": {"density": {"bar": "met", "least_change_taken_as_resolved": "8%"}, "number density": {"bar": "met", "least_change_taken_as_resolved": "8%"}}}, "density_g_per_cm3": {"mean": 3.067, "standard_error": 0.01}, "atoms_per_nm3": {"mean": 72.403, "standard_error": 0.239}, "mean_coordination": {"mean": 4.787, "standard_error": 0.008}, "formation_energy_ev_per_atom": {"mean": -3.198, "standard_error": 0.005}, "r2scan_gap_ev": {"mean": 3.755, "standard_error": 0.134}, "hse06_gap_ev": {"mean": 5.107, "standard_error": 0.148}, "each_glass_density_g_per_cm3": [3.076, 3.085, 3.067, 3.152, 3.065, 3.05, 3.094, 3.011, 3.03, 3.063, 3.064, 3.047, 3.074, 3.154, 3.043, 2.999], "neighbours": {"Sc": {"O": {"number": 5.575, "distance_angstrom": 2.145}}, "Si": {"O": {"number": 4.007, "distance_angstrom": 1.632}}, "Ti": {"O": {"number": 4.963, "distance_angstrom": 1.933}}, "Y": {"O": {"number": 6.504, "distance_angstrom": 2.369}}}, "small_cells": {"asked": 6, "relaxed": 6, "with_hse06": 6, "whose_relaxation_ended_early": 0, "with_crystalline_order": 0}, "run_times": ["a learned potential's quench at 7 K/ps in LAMMPS, 4 melts to a run, 4 runs (398 to 400 atoms): 2,798 to 2,811 s each on 4 vCPUs (Intel Xeon).", "a learned potential's quench of 6 small cells in LAMMPS (79 atoms): 153 s on 4 vCPUs (Intel Xeon).", "r²SCAN relaxation, 6 runs (79 atoms): 37 to 131 s each on 16 vCPUs (Intel Xeon).", "r²SCAN single point, 6 runs (79 atoms): 7 to 12 s each on 16 vCPUs (Intel Xeon).", "HSE06 single point, 6 runs (79 atoms): 13 to 26 s each on 16 vCPUs (AMD EPYC, Intel Xeon)."]}